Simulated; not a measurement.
{"formula": "C11H11N3O", "space_group": "P-1", "property": "spin–orbit splittings at the band edges", "method": {"name": "r²SCAN with spin–orbit coupling", "program": "dft", "known_error": "In our tests on 11 semiconductors with no atom heavier than tellurium, r²SCAN's split-off energies were typically 5% under the measured ones (in Carrier and Wei, arXiv:cond-mat/0403409), while its gaps are usually too narrow, and its spin splittings have had only one test against measurement (Sakano et al., arXiv:1205.3005)."}, "notes": ["The bands, and so the gap, were made self-consistent with spin–orbit coupling, with no atom moved.", "The crystal has an inversion, which with time reversal keeps every level twofold, so no band's spins are split.", "Coordinates of k are in the reciprocal axes of the conventional cell.", "The remaining notes are on the crystal's structure and ground state.", "In a crystal of molecules, the gap in r²SCAN+rVV10 was typically 35 to 45% narrower than by G₀W₀ in our tests."], "values": {"r²SCAN_gap_without_the_coupling_eV": 3.75, "r²SCAN_gap_with_the_coupling_eV": 3.75, "valence_top_at": "near k = (0, 0.29, 0)", "conduction_bottom_at": "zone-boundary point k = (0.5, 0.5, 0)", "valence_spin_splitting_meV": 0, "valence_spin_splitting_coefficient_α_eV_Å": 0, "conduction_spin_splitting_meV": 0, "conduction_spin_splitting_coefficient_α_eV_Å": 0}, "structure": {"cell": {"a": 7.737, "b": 7.949, "c": 8.711, "alpha": 78.22, "beta": 74.02, "gamma": 68.42}, "sites": [["C", "2i", 0.0334, 0.25, 0.4222], ["C", "2i", 0.0481, 0.4106, 0.2984], ["C", "2i", 0.0851, 0.7097, 0.0761], ["C", "2i", 0.0903, 0.3189, 0.8722], ["C", "2i", 0.1083, 0.4677, 0.7597], ["C", "2i", 0.2239, 0.4384, 0.2425], ["C", "2i", 0.242, 0.5881, 0.1331], ["C", "2i", 0.2633, 0.1924, 0.9301], ["C", "2i", 0.2982, 0.7606, 0.4647], ["C", "2i", 0.3061, 0.8916, 0.6612], ["C", "2i", 0.4169, 0.8184, 0.5182], ["H", "2i", 0.0201, 0.2805, 0.5426], ["H", "2i", 0.1012, 0.8259, -0.0084], ["H", "2i", 0.1079, 0.0794, 0.1297], ["H", "2i", 0.1621, 0.1323, 0.3966], ["H", "2i", 0.2462, 0.4868, 0.7208], ["H", "2i", 0.3474, 0.3428, 0.2854], ["H", "2i", 0.3206, 0.6972, 0.3596], ["H", "2i", 0.3576, 0.9783, 0.094], ["H", "2i", 0.3445, 0.9524, 0.7414], ["H", "2i", 0.3782, 0.6111, 0.093], ["H", "2i", 0.439, 0.1896, 0.5412], ["O", "2i", 0.4238, 0.1984, 0.8566], ["N", "2i", 0.1295, 0.8012, 0.5719], ["N", "2i", 0.1312, 0.881, 0.6936], ["N", "2i", 0.2388, 0.0704, 0.0577]], "relaxed_in": "r²SCAN+rVV10", "starting_structure": "a measured one from the Crystallography Open Database"}, "ground_state": {"method": "r²SCAN+rVV10", "program": "dft", "energy_above_hull_meV_per_atom": 191, "magnetic_order": "none"}, "notes_on_the_results": {"notes": ["Without the coupling, neither edge is a threefold level that lies clear of the other bands, so no split-off energy is given."]}, "run_times": {"this_property": ["r²SCAN single point, 2 runs (52 atoms): 9 s (3×3×3 k-mesh) and 17 s (100 k-points) on 16 vCPUs (Intel Xeon).", "r²SCAN single point with band energies, 3 runs (52 atoms, 3×3×3 k-mesh): from 19 s (bands at 60 k-points) to 26 s (bands at 76 k-points) on 16 vCPUs (Intel Xeon), summing to 66 s.", "r²SCAN+SOC single point with band energies (52 atoms, 3×3×3 k-mesh, with a search for the band edges over many further k-points): 29 s on 16 vCPUs (Intel Xeon).", "Together these used 32 vCPU-minutes."]}}